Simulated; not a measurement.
{"property": "capture of carriers at a defect's level", "host": "wurtzite GaN", "formula": "GaN", "space_group": "P6_3mc", "defect": "Cd on a site of Ga next to Li on a site of Ga", "symbol": "Cd_Ga–Li_Ga", "level": "(-1/-2)", "series": ["Capture at the levels of Cd_Ga–Li_Ga in wurtzite GaN", "Capture at the (-1/-2) level of Cd_Ga in wurtzite GaN, alone and with a neighbouring defect", "Capture at the (-1/-2) level of Li_Ga in wurtzite GaN, alone and with a neighbouring defect"], "method": "Every value is calculated by DFT, and not measured, in our plane-wave PAW DFT code. Each is under its method's name: the screened hybrid HSE06; DD-r²SCAN, which is r²SCAN with a share of 1/ε∞ = 0.184 of unscreened exact exchange; the middle-range hybrid HISS; or plain r²SCAN, whose gap is too narrow. The cell has 156 sites, on r²SCAN's lattice, with one mean-value k-point and smooth cutoffs centred on 480 eV (HSE06 and HISS) and 510 eV (DD-r²SCAN and r²SCAN). Each charge's start came from a search of many sites, shapes and spins in r²SCAN and HSE06, on an earlier build. HSE06 relaxed those starts. To find two states that a downhill path joins, one charge's structure is then given the other charge and relaxed. Each method relaxed both states at those spins, and followed each along the line through the minima, with closed shells kept unpolarised. Lower electronic states were searched for at both minima's structures, and not at the other points. The points take a looser SCF tolerance than the default, which moved a test's energy by under 0.2 meV. Where the carrier leaves its orbital on the defect, the difference of the two curves is extended as a straight line. Levels have Kumagai and Oba's correction (Phys. Rev. B 89, 195205), and count from that method's own band edges. The ions beyond the cell are added, as a second vibration that a point charge displaces, to the relaxation energies, Huang–Rhys factors, light, barriers and cross-sections. Cross-sections follow Alkauskas, Yan and Van de Walle (Phys. Rev. B 90, 075202), on each method's anharmonic curves. All take HSE06's electron–phonon coupling with the bands within 26 meV of the edge, uncorrected for the cell's charge, and a point charge's Sommerfeld factor at HSE06's harmonic mean mass. That analysis is by our own code. There is no spin–orbit coupling, dispersion term, vibrational entropy or narrowing of the gap by vibrations.", "lab_check": {"result": "This kind missed most of the marks that were set before it was compared with measurements. Only its levels passed. The figures are HSE06's, mostly for Si, Ge and GaN, and no gate oxide or silicon nitride was checked.", "levels": "Passed in HSE06 and DD-r²SCAN, and missed in the other two. 55 of 57 were found, and missed by 0.13 eV on average (10% of the gap), and by up to 0.67. DD-r²SCAN's missed by 0.13, HISS's by 0.18 and r²SCAN's by 0.28. Differences within a host missed by 0.14 eV, which is 90% of their mean size, though those over 0.2 eV had the right sign in 93% of pairs. The only three in oxides (Ga₂O₃ and ZnO) were all about 0.4 eV too shallow (34 to 71% of their depth). HSE06's gaps of GaN and AlN are 8% too narrow, and the other hybrids' 5 to 16% too wide. Oxides' gaps may be further off.", "relaxation_energies": "Missed. 20 were too large by 0.17 eV on average (53% of the measured mean), as an offset and not a factor, and the other hybrids' were larger still. In GaN about 0.07 eV of that comes from how the measured ones are defined. Changes within a host were good to 28%, and those over 0.1 eV had the right sign in 96% of pairs. Ten phonon energies were 37% too low, largely as they leave out the ions beyond the cell.", "light": "Missed. All 16 energies were too low, by 0.45 eV on average (17%; DD-r²SCAN's missed by 12% and HISS's by 11%) and by up to 1.3 in ZnO, though changes over 0.2 eV within a host all had the right sign. Ten widths in GaN were within 11% on average, but their order was unreliable.", "cross_sections": "Missed badly. 30 of 44 got a value. The 16 that release under three times their relaxation energy were off by a median factor of 10, and by up to 10⁵. The other 14 were off by a median factor of about 6,000, and by up to 10¹⁰ or more, nearly all too low, as were all 7 at attractive centres.", "barriers": "Missed. The cross-sections' own had a value for only 11, which missed by 0.02 eV on average, or as much as their size. Of the 16 classical barriers on the curves, 8 were under 0.1 eV, and the rest were 0.12 to 2.3 eV. So a high barrier or a small cross-section here doesn't show that the real capture is slow."}, "known_error": "A random sample, of 69 levels of 25 defects, was repeated in HSE06 in a cell about twice as large, at one k-point. In gaps over 2 eV the levels moved by 0.3% of the gap on average, the relaxation energies by 1.5% of their mean and the barriers by 5% of theirs. In narrower gaps those were 1.3%, 7% and 27%, the last mostly in a few cases. Cross-sections typically moved under twofold, but at worst by over 10⁵ (in Ge). By the later, fuller set of those repeats, about one in nine distances between the minima, and one in seven Huang–Rhys factors, moved by 10% or more. Searching 26 crossings in all coordinates changed their barriers by about 20% of their mean, and lowered 5 by over 0.1 eV. In a small cell, VASP's HSE06 repeated 172 sums of the two relaxation energies to 0.3% of their mean in the wider gaps, and to 0.5% in the narrower. In one more it ended in another electronic state, and was 55% higher. A barrier that rests on an extended curve is rough. Searching 61 defects again, with three times the random moves, found a lower state at 7 of their 183 stable charges (4%).", "definitions": "Q is the mass-weighted distance along the straight line from the higher charge's minimum (x = 0) to the lower's (x = 1). A charge's relaxation energy is its energy at the other's structure above its own minimum. Its phonon energy is from the cell's curvature along Q about that minimum, and its Huang–Rhys factor counts the phonons in its relaxation. A barrier on the curves is the least classical energy at which the two states meet, with the carrier at its band's edge. Tunnelling or a crossing off the line can make a real activation energy far lower, and a repulsive centre's field adds to it. Marcus's is (released − λ)²/4λ, for the mean relaxation energy λ, where the two are within twofold. A capture is inverted if it releases more than the final charge's relaxation energy. Light's energies are vertical ones, between the level and that band's edge. They're given where they lie in the gap and both charges keep the carrier on the defect, and don't show that it glows. A width is at half height, for a Gaussian. It takes one vibration along the line for all those in the cell, and so is narrower than they would give wherever soft and stiff ones both take part. A cross-section is for direct capture by many phonons alone, into one final structure, and is the coefficient over √(3kT/m), with the density-of-states mass. It leaves out capture through excited or hydrogen-like states, other vibrations, Auger capture and light, so a real one can be far larger. The carrier is taken to be in its band, though many oxides trap holes by themselves. A host's atom between the sites, with an empty site beside it, has sometimes just swung aside by about 1 Å, with its bonds whole. A small v is a vacancy.", "notes_with_values_in_HSE06_unless_they_name_another_method": ["Some of these results are doubtful; see the notes after them."], "band_gap_eV": {"HSE06": 3.21, "DD-r²SCAN": 3.69, "HISS": 4.06, "r²SCAN": 2.36}, "level_above_valence_band_eV": {"HSE06": 1.0, "DD-r²SCAN": 1.28, "HISS": 1.4, "r²SCAN": 0.63}, "distance_between_the_minima_u½Å": {"HSE06": 1.81, "DD-r²SCAN": 1.87, "HISS": 1.97, "r²SCAN": 0.77}, "longest_move_of_an_atom_Å": {"HSE06": 0.19, "DD-r²SCAN": 0.2, "HISS": 0.23, "r²SCAN": 0.06}, "part_of_each_relaxation_energy_from_ions_beyond_the_cell_eV": 0.14, "states": [{"charge": -1, "net_spin_μB": 2, "structure_in_HSE06": "One Li lies on a 4-fold site of Ga, with 4 N at 1.93 to 2.32 Å. One Cd lies on a 4-fold site of Ga, with 4 N at 2.14 to 2.18 Å. Those two atoms are 3.16 Å apart.", "relaxation_is_a_rough_one_from_an_extended_curve_in": "HSE06 and DD-r²SCAN", "relaxation_energy_eV": {"HSE06": 0.52, "DD-r²SCAN": 0.61, "HISS": 0.79, "r²SCAN": 0.2}, "phonon_energy_meV": {"HSE06": 34, "DD-r²SCAN": 36, "HISS": 37, "r²SCAN": 26}, "Huang_Rhys_factor": {"HSE06": 12.0, "DD-r²SCAN": 15.0, "HISS": 19.0, "r²SCAN": 3.6}}, {"charge": -2, "net_spin_μB": 1, "structure_in_HSE06": "One Li lies on a 4-fold site of Ga, with 4 N at 1.99 to 2.19 Å. One Cd lies on a 4-fold site of Ga, with 4 N at 2.14 to 2.19 Å. Those two atoms are 3.17 Å apart.", "relaxation_energy_eV": {"HSE06": 0.77, "DD-r²SCAN": 0.81, "HISS": 0.92, "r²SCAN": 0.24}, "phonon_energy_meV": {"HSE06": 43, "DD-r²SCAN": 43, "HISS": 44, "r²SCAN": 38}, "Huang_Rhys_factor": {"HSE06": 16.0, "DD-r²SCAN": 17.0, "HISS": 19.0, "r²SCAN": 4.2}}], "electron_capture": {"reaction": "Cd_Ga–Li_Ga(-1) + e⁻ → Cd_Ga–Li_Ga(-2)", "centre": "repulsive", "energy_released_eV": {"HSE06": 2.21, "DD-r²SCAN": 2.41, "HISS": 2.66, "r²SCAN": 1.74}, "barrier_rests_on_an_extended_curve_in": "HSE06, DD-r²SCAN, HISS and r²SCAN", "Marcus's_barrier_eV": {"HSE06": 0.96, "DD-r²SCAN": 1.01, "HISS": 0.95, "r²SCAN": "over 2.5"}, "emitted_light_eV": {"HSE06": 1.44, "DD-r²SCAN": 1.59, "HISS": 1.74, "r²SCAN": 1.5}, "its_width_at_0_K_eV": {"HSE06": 0.46, "DD-r²SCAN": 0.47, "HISS": 0.49, "r²SCAN": 0.32}, "absorbed_light_that_frees_the_carrier_eV": {"HISS": 3.45, "r²SCAN": 1.93}, "doubts_on_the_cross_section": "The coupling along the line is very weak, as it is where symmetry forbids it, so other vibrations, or a band just past the edge, may carry the capture.", "direct_multiphonon_cross_section_at_300_K_cm²": {"HSE06": "under 1e-24", "DD-r²SCAN": "under 1e-24", "HISS": "under 1e-24", "r²SCAN": "under 1e-24"}, "in_HSE06": {"coupling_eV_per_u½Å": 0.0021, "coupling_taken_at": "Cd_Ga–Li_Ga(-1)", "Sommerfeld_factor_at_300_K": 0.034}}, "hole_capture": {"reaction": "Cd_Ga–Li_Ga(-2) + h⁺ → Cd_Ga–Li_Ga(-1)", "centre": "attractive", "energy_released_eV": {"HSE06": 1.0, "DD-r²SCAN": 1.28, "HISS": 1.4, "r²SCAN": 0.63}, "barrier_rests_on_an_extended_curve_in": "HSE06, DD-r²SCAN and HISS", "barrier_on_the_curves_eV": {"DD-r²SCAN": "0.2 to 0.3, by where the extension begins"}, "Marcus's_barrier_eV": {"HSE06": 0.05, "DD-r²SCAN": 0.11, "HISS": 0.09, "r²SCAN": 0.19}, "emitted_light_eV": {"HISS": 0.61, "r²SCAN": 0.43}, "its_width_at_0_K_eV": {"HISS": 0.42, "r²SCAN": 0.28}, "absorbed_light_that_frees_the_carrier_eV": {"HSE06": 1.77, "DD-r²SCAN": 2.1, "HISS": 2.32, "r²SCAN": 0.87}, "doubts_on_the_cross_section": "A value over 3.2e-14 cm² passes what s-wave scattering allows at 300 K, so it only shows that the capture is very fast.", "direct_multiphonon_cross_section_at_300_K_cm²": {"HSE06": 8.4e-14, "HISS": 6e-14, "r²SCAN": 1.2e-14}, "its_range_among_the_hybrids_in_decades": 0.1, "in_HSE06": {"coupling_eV_per_u½Å": 0.081, "coupling_taken_at": "Cd_Ga–Li_Ga(-1)", "Sommerfeld_factor_at_300_K": 23.0, "coefficient_at_300_K_cm³_per_s": 8.4e-07, "cross_section_cm²": {"150 K": 1.2e-13, "450 K": 8.7e-14}, "its_activation_energy_near_300_K_eV": 0.0}}, "agreement_between_methods": {"the_level_lies": {"in the gap's lower half": "HSE06, DD-r²SCAN, HISS and r²SCAN"}, "the_lower_barrier_on_the_curves_is": {"the hole's": "HSE06, HISS and r²SCAN"}, "the_electron's_capture_is": {"inverted": "HSE06, DD-r²SCAN, HISS and r²SCAN"}, "the_hole's_capture_is": {"inverted": "HSE06, DD-r²SCAN, HISS and r²SCAN"}, "range_of_λ_among_the_hybrids_as_percent_of_its_mean": 29}, "atoms_in_HSE06": {"orbital_that_takes_the_carrier": "By Löwdin's projections at x = 0.5 and one k-point, which can make like atoms differ, it has 58% on N7 (mostly p), and 6% on the half of the atoms that is furthest from the defect.", "bonds_and_near_distances_that_change_most_Å_from_-1_to_-2": ["N7–Li1 2.323 → 1.985", "N3–Li1 2.026 → 2.191", "Ga1–N7 1.957 → 1.894", "Ga3–N7 1.941 → 1.879", "Li1–N1 1.927 → 1.986", "N7–Ga2 1.939 → 1.882"], "columns": "atom | place at x = 0, in Å from the defect's middle | move to x = 1, in Å | moments at x = 0 and 1, in μB | Bader charges likewise", "nearest_atoms": ["Li1 | -0.73 0.50 1.31 | -0.18 -0.07 -0.03 | 0.04 0.02 | 0.87 0.87", "Cd1 | 0.73 -0.50 -1.31 | -0.03 0.01 0.02 | 0.06 0.05 | 1.03 1.02", "N2 | -0.79 0.35 3.28 | 0.01 0.01 0.02 | 0.08 0.05 | -1.71 -1.72", "N3 | 0.90 -0.62 0.87 | 0.05 -0.02 -0.02 | 0.64 0.67 | -1.32 -1.28", "N4 | -1.01 0.51 -2.03 | -0.02 0.00 -0.01 | 0.01 0.00 | -1.65 -1.65", "N5 | 2.55 0.47 -1.99 | -0.01 0.00 -0.01 | 0.04 0.03 | -1.64 -1.65", "N6 | 0.79 -2.57 -1.99 | 0.00 0.00 -0.01 | 0.04 0.03 | -1.64 -1.65", "Ga1 | -2.44 -0.53 -1.39 | 0.00 0.00 0.10 | 0.02 0.00 | 1.69 1.68", "Ga2 | -4.03 0.42 1.31 | 0.07 -0.06 -0.04 | 0.02 0.00 | 1.69 1.68", "Ga3 | -2.38 -2.44 1.31 | -0.02 0.09 -0.04 | 0.02 0.00 | 1.69 1.68"]}, "curves_in_HSE06": {"columns": "x | Q in u½Å | the cell's energy in eV above its own minimum, of Cd_Ga–Li_Ga(-1) | of Cd_Ga–Li_Ga(-2). Brackets mark a point that the curve leaves out, as one charge's electrons are changing their state there or before it, and a dash one that wasn't obtained.", "points": ["-2.31 | -4.19 | 2.593 | –", "-1.70 | -3.07 | 1.398 | –", "-1.12 | -2.02 | 0.604 | –", "-0.56 | -1.02 | 0.152 | (1.027)", "0.00 | 0.00 | 0.000 | 0.623", "0.25 | 0.45 | 0.028 | 0.361", "0.50 | 0.91 | 0.107 | 0.166", "0.75 | 1.36 | 0.218 | 0.043", "1.00 | 1.81 | (0.318) | 0.000", "1.46 | 2.64 | (0.533) | 0.161", "1.86 | 3.38 | – | 0.636", "2.24 | 4.06 | – | 1.446", "2.59 | 4.70 | – | 2.661"]}, "host_crystal": {"primitive_cell_Å": ["3.1839 0.0000 0.0000", "-1.5920 2.7574 0.0000", "0.0000 0.0000 5.1846"], "supercell_matrix": [[3, -1, 1], [-2, -3, 2], [1, -2, -2]], "nearest_image_Å": 12.6, "means_over_directions_in_r²SCAN": {"optical_permittivity": 5.43, "static_permittivity": 9.95, "mean_longitudinal_optical_phonon_meV": 91}, "masses_of_one_band_and_valley_in_HSE06": {"electron": {"density_of_states": 0.2, "harmonic_mean": 0.2}, "hole": {"density_of_states": 1.4, "harmonic_mean": 0.51}}}, "notes_on_the_results": {"notes_with_values_in_HSE06_unless_they_name_another_method": ["Cd_Ga–Li_Ga(-1) is never the lowest charge (a negative U), by at least 0.12 eV: 0 and -2 are equal at 1.12 eV from the valence band's edge.", "In the search for starts this pair at -2 lay above its separated parts at every Fermi level, so there it isn't bound, and would last only while they can't move.", "In r²SCAN the carrier moves to other atoms on the way to the valence band, and the curves follow it. Its first orbital might give a lower barrier."]}, "run_times": ["HSE06 relaxation and search for lower electronic states in our DFT code, 3 runs (156 atoms): 24 to 40 s each on one H100.", "HSE06 in our DFT code: both charges' relaxations, the points of both curves, and the searches for lower electronic states (156 atoms): 240 s on one H100.", "HSE06 relaxation of the perfect supercell, and band edges in the primitive cell, in our DFT code (156 atoms): 19 s on one H200.", "HSE06 electron–phonon couplings with the band edges in our DFT code (156 atoms): 161 s on one H100.", "DD-r²SCAN in our DFT code: both charges' relaxations, the points of both curves, and the searches for lower electronic states (156 atoms): 252 s on one H100.", "DD-r²SCAN relaxation of the perfect supercell, and band edges in the primitive cell, in our DFT code (156 atoms): 17 s on one H200.", "HISS in our DFT code: both charges' relaxations, the points of both curves, and the searches for lower electronic states (156 atoms): 299 s on one H100.", "HISS relaxation of the perfect supercell, and band edges in the primitive cell, in our DFT code (156 atoms): 28 s on one H200.", "r²SCAN in our DFT code: both charges' relaxations, the points of both curves, and the searches for lower electronic states (156 atoms): 1,184 s on 32 vCPUs (AMD EPYC 9755).", "r²SCAN relaxation of the perfect supercell, and band edges in the primitive cell, in our DFT code (156 atoms): 12 s on one H200."]}